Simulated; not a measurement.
{"formula": "Cs2NiAuO4", "space_group": "Fdd2", "property": "effective masses", "method": {"name": "r²SCAN+U+rVV10 without spin–orbit coupling or phonons, as the bare bands' conductivity masses, averaged over each edge's carriers at 300 K", "program": "The DFT code and BoltzTraP2 26.3.1"}, "notes": ["A carrier's mass is the harmonic mean over directions.", "The distance to the next band is the least at one k-point, among the states within 0.1 eV of the edge.", "The masses are averaged over magnetic domains.", "Spin–orbit coupling on its heavy atoms can change the masses markedly.", "The moments are held in their order, which a real crystal may have lost at 300 K. Another order, even of nearly the same energy, can halve or double a heavy mass.", "Values are capped at 50 mₑ. A heavier mass is only rough, and the interpolation's noise can make it far too light.", "These masses can depend strongly on the U, and with the same U two codes differed by a quarter in one of our tests. Real carriers in such a crystal may hop as small polarons, which are left out.", "The remaining notes are on the crystal's structure and ground state.", "In our tests on oxides, the gap in r²SCAN with a U missed measured ones by 0.5 eV on average, and was about as often too wide as too narrow.", "r²SCAN+U+rVV10 can choose the wrong magnetic order, or give one to a crystal that really has none.", "With a U, an order of the d orbitals can distort a crystal far more than it really does."], "caution": "Some of these results are doubtful; see the notes after them.", "structure": {"cell": {"a": 5.703, "b": 13.971, "c": 19.517}, "sites": [["Cs", "8a", 0, 0, 0], ["Cs", "8a", 0, 0, 0.3326], ["Ni", "8a", 0, 0, 0.1656], ["Au", "8a", 0, 0, 0.6665], ["O", "16b", 0.0178, 0.342, 0.4137], ["O", "16b", 0.0246, 0.1619, 0.4188]], "relaxed_in": "r²SCAN+U+rVV10 (U = 2.4 eV on Ni)", "starting_structure": "a calculated one from the Alexandria database"}, "values": {"electron_mass_mₑ": "over 50", "electron_masses_by_direction_mₑ": {"along b": 25, "along a": "over 50", "along c": "over 50"}, "electron_density_of_states_mass_mₑ": 17, "effective_density_of_conduction_states_at_300_K_per_cm3": 1.8e+21, "distance_to_the_next_conduction_band_of_its_spin_eV": 0.0, "hole_mass_mₑ": 2.5, "hole_masses_by_direction_mₑ": {"along a": 1.2, "along b": 2.8, "along c": 17}, "hole_density_of_states_mass_mₑ": 3.2, "effective_density_of_valence_states_at_300_K_per_cm3": 1.4e+20, "distance_to_the_next_valence_band_of_its_spin_eV": 0.0}, "ground_state": {"method": "r²SCAN+U+rVV10", "program": "dft", "energy_above_hull_meV_per_atom": 109, "magnetic_order": "antiferromagnetic"}, "notes_on_the_results": {"notes": ["Electrons: 24.8 mₑ along b, 96 along a and 4400 along c, with a harmonic mean of 59. Their density-of-states mass, with all bands and valleys, is 17.3 mₑ. At the edge's own wavevector, the next band of its spin lies 0.03 eV higher. Among the states within 0.1 eV of the edge, that vertical distance falls to zero.", "The gap of these bands, 1.13 eV, is well under HSE06's, 2.45, but HSE06 can overstate the gaps of such compounds, so either may be the nearer.", "The magnetic cell is twice as large as the crystal's primitive cell. That folds the bands, so the next band can be the same one, brought from another wavevector.", "The remaining notes are on the crystal's structure and ground state.", "The crystal's structure is within 0.1 Å of space group Fddd.", "The crystal's relaxation began in space group Fddd with 16 atoms in the primitive cell, and didn't keep that symmetry."], "on_the_method": {"known_error": "We have no test on magnets or on bands as narrow as its electrons', whose masses depend strongly on the functional and the U, and whose real carriers often hop as small polarons."}}, "run_times": {"this_property": ["r²SCAN+U+rVV10 single point with band energies, 5 runs (32 atoms, 80 k-points, spin-polarised): from 1.9 min (bands at 42 k-points) to 15 min (bands at 320 k-points) on 16 vCPUs, summing to 56 min.", "BoltzTraP2, band interpolation and Boltzmann transport (32 atoms, 12 bands, 522 irreducible k-points): 5 s on 4 vCPUs (AMD EPYC).", "Together these used 15 vCPU-hours."]}}